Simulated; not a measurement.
{"formula": "V3W", "space_group": "Immm", "property": "optical response and colour of a metal", "method": {"name": "r²SCAN", "program": "dft", "known_error": "In our tests on 21 metals, its reflectance near 633 nm missed the measured one by 4 percentage points in the median, but by 19 to 28 in copper, TiN and AuAl₂, and in an earlier test by 38 in VN."}, "notes": ["The spectrum is that of independent particles, without local fields or spin–orbit coupling. The free electrons' damping isn't calculated, but taken as 0.1 eV. The transitions between bands are smeared by 0.1 eV, and their lifetimes, which would smooth peaks and dips, are left out.", "A reflectance is a flat surface's at normal incidence, and the colour is that of its mirror reflection in daylight. They and ε are means over polarisations. The film is free-standing and has that mean ε, and the sunlight is AM1.5G. The sphere is far smaller than the wavelength, and a value for a range is a mean over photon energy. The dip is the lowest clear local minimum from 390 to 750 nm, and its place is only rough.", "The lowest plasmon is taken as the first energy at which ε₁ rises through zero with an ε₂ under 2, or under 5 if that zero is sharp. The strongest peak of energy loss can lie far higher. Over 8 eV ε₁ often grazes zero, so the plasmon can be many eV wide, and another zero could have counted. Its energy hasn't been tested against measurement."], "structure": {"cell": {"a": 3.038, "b": 4.304, "c": 8.511}, "sites": [["V", "2a", 0, 0, 0], ["V", "4j", 0.5, 0, 0.2517], ["W", "2c", 0.5, 0.5, 0]], "relaxed_in": "r²SCAN", "starting_structure": "a calculated one, made by putting other elements into a structure from the Materials Project or the Crystallography Open Database and relaxing it with the learned potential PET-OMat"}, "values": {"unscreened_plasma_energy_of_free_electrons_eV": 6.55, "least_unscreened_plasma_energy_over_polarisations_eV": 5.68, "polarisation_of_plasmon_and_onset": "along a", "lowest_plasmon_eV": 12.08, "interband_onset_eV": null, "reflectance_percent": {"450 nm": 53, "550 nm": 55, "633 nm": 57, "650 nm": 57}, "permittivity_at_633_nm": {"ε1": 0.57, "ε2": 25}, "dip_in_reflectance": {"wavelength_nm": 420, "reflectance_percent": 52}, "interband_ε2": {"0.5 eV": 95, "0.75 eV": 28, "1 eV": 18, "1.25 eV": 18, "1.5 eV": 21, "2 eV": 24, "3 eV": 21, "5 eV": 14}, "colour_CIELAB": {"L*": 79, "a*": 0, "b*": 2, "C*": 2}, "sunlight_absorbed_by_an_opaque_piece_percent": 36, "daylight_through_a_10_nm_film_percent": 18, "width_of_hyperbolic_range_eV": 0.0, "absorption_of_a_small_sphere_in_water_um2_per_um3": {"400 to 700 nm": 11, "700 to 1350 nm": 5.2}, "mean_interband_ε2_from_800_to_2500_nm": 28}, "ground_state": {"method": "r²SCAN", "program": "dft", "energy_above_hull_meV_per_atom": 4, "magnetic_order": "none"}, "notes_on_the_results": {"notes": ["The free electrons' plasma energy is 6.55 eV (7.3 along a, 6.5 along b and 5.7 along c). The plasmon is given for light polarised along a, where the crystal conducts best. That polarisation's ε₁ first rises through zero at 1.63 eV, but with an ε₂ of 26 that is too damped to count as a plasmon. The lowest zero that is sharp, or has little loss, is the plasmon at 12.08 eV.", "Up to 8 eV, the mean ε₂ of the transitions between bands has a local peak of 25 at 1.8 eV. For light polarised along a, the ε₂ of the transitions between bands is already over 1 at 0.3 eV, the lowest energy that is looked at, so no onset is given. A clear window, in which it stays under 1 just above the plasmon, is looked for only where the plasmon lies under 5 eV.", "At 633 nm, by axis, ε is −0.16 + 25i along a, 1.1 + 23i along b and 0.71 + 25i along c.", "The absorption of a small sphere of it in water has no strong, clear peak between 0.5 and 5 eV, but rises to 26 μm² per μm³ by 5 eV. The sphere's plasmon needs ε₁ near −3.5 and a small ε₂.", "From 3.39 eV to 3.92 eV, ε₁ is negative for one polarisation and positive for another, and that is the widest of several such stretches. But to count as hyperbolic it has to be larger in size than ε₂ in both, and no such range is 0.05 eV wide. Within that stretch it comes nearest at 3.48 eV, where ε is 1.9 + 22i along a, 1.9 + 22i along b and −1.1 + 23i along c."]}, "run_times": {"this_property": ["r²SCAN single point with independent-particle optics (4 atoms, 1,080 k-points, 38 empty bands): 4.4 min on 4 vCPUs (AMD EPYC)."]}}